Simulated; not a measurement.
{"material": "β-Al₁.₂₅Ga₀.₇₅O₃/β-Ga₂O₃ on β-Al₀.₇₅Ga₁.₂₅O₃(010)", "family": "junctions of β-Ga₂O₃'s alloys", "design": {"substrate": "beta-Al0.75Ga1.25O3", "face": "010", "first": "beta-Al1.25Ga0.75O3", "second": "beta-Ga2O3"}, "junction": "β-Al₁.₂₅Ga₀.₇₅O₃/β-Ga₂O₃ on β-Al₀.₇₅Ga₁.₂₅O₃(010)", "structure": "β-gallia", "substrate": "β-Al₀.₇₅Ga₁.₂₅O₃", "face": "(010)", "method": {"program": "dft", "version": "0.2.0 for most permittivities and relaxations of superlattices", "settings": "PAW at 520 eV. Each layer is relaxed in r²SCAN as a strained bulk crystal. Its band edges are those of a dielectric-dependent hybrid, which is PBE0 with its share of exact exchange set once to the inverse of the layer's electronic permittivity in r²SCAN. r²SCAN adds the shifts from a finer k-mesh and from spin–orbit coupling. The potentials at the atoms of an r²SCAN superlattice line up the two layers, whose middles are held while the interfaces relax, and the barriers are the mean of its two interfaces'."}, "check_against_measurements": {"summary": "The barrier for electrons was compared with 10 measured junctions of β-(Al,Ga)₂O₃ on β-Ga₂O₃ (Bhuiyan et al., 2020, 2021 and 2023; Wakabayashi et al., 2018), each a valence offset from photoemission plus measured gaps, with up to 52% Al, which was rounded to eighths. Its mean error was 0.07 eV in a value and 0.12 eV in a change between two junctions, but nine of the ten come from one laboratory and are uncertain by 0.15 to 0.2 eV, and four are on (100), which isn't offered here since its calculated value depends by up to 0.2 eV on where the alloy's cell is cut. The barrier for holes, on which the type of alignment rests, failed its check, and the face's effect, alloys with In or more Al, other substrates and the gaps are unchecked.", "properties": {"barrier for electrons": {"bar": "met", "least_change_taken_as_resolved": "0.2 eV"}}, "failed": {"barrier for holes": "an error in a change of 0.133 eV, against a bar of 0.06 and 0.125 for predicting no change"}}, "warnings": "An alloy is one small ordered cell, the interfaces are undoped, and the atoms don't vibrate. Whether a layer could be grown, or would relax its strain, separate or take another structure, is untested.", "definitions": "The barrier for electrons is the second layer's conduction edge less the first's, and that for holes is the first's valence edge less the second's. Of the four methods, the last is the result, and the only one that the check against measurements speaks of. The substrate only sets the lattice in the plane. Strain is positive under tension, against a lattice that in an alloy is interpolated linearly between calculated ones.", "barriers_from_the_first_layer_into_the_second_eV": {"r²SCAN": {"electrons": -1.219, "holes": 0.27}, "HSE06": {"electrons": -1.161, "holes": 0.223}, "dielectric-dependent hybrid": {"electrons": -1.324, "holes": -0.067}, "that hybrid with spin–orbit coupling": {"electrons": -1.324, "holes": -0.067}}, "calculated_alignment": "between straddling and staggered, as one barrier is under 0.1 eV", "layers": [{"material": "β-Al₁.₂₅Ga₀.₇₅O₃", "is_an_ordered_model_of_an_alloy": true, "strains_along_the_cell_vectors_in_the_plane_percent": [0.84, 0.93], "principal_strains_in_the_plane_percent": [0.83, 0.97], "strain_along_the_growth_percent": -0.99, "mean_bonds_A": {"Al–O": 1.934, "Al–O in tetrahedra": 1.787, "Ga–O in tetrahedra": 1.842}, "electronic_permittivity_r2scan": 3.25, "share_of_exact_exchange": 0.307, "orbitals_of_the_edges_r2scan": {"valence": {"O 2p": 0.98, "Al 3p": 0.006, "Ga 4p": 0.006}, "conduction": {"O 2s": 0.302, "O 2p": 0.068, "Al 3s": 0.231, "Al 3p": 0.005, "Ga 4s": 0.379, "Ga 4p": 0.014}}, "gap_eV": {"r²SCAN": 4.109, "HSE06": 5.249, "dielectric-dependent hybrid": 6.594, "that hybrid with spin–orbit coupling": 6.595}, "structure_before_relaxing_A": {"symbols": ["O", "O", "O", "O", "O", "O", "O", "O", "O", "O", "O", "O", "Al", "Al", "Al", "Al", "Al", "Ga", "Ga", "Ga"], "cell": [[5.738, 0.0, 0.0], [-2.903396, 11.732079, 0.0], [0.0, 0.0, 2.942174]], "positions": [[0.15212, 1.935793, 0.0], [2.728206, 2.02965, 0.0], [0.034582, 5.819111, 0.0], [2.800022, 5.912968, 0.0], [0.106397, 9.70243, 0.0], [2.682484, 9.796286, 0.0], [4.25172, 0.046928, 1.471087], [1.558095, 3.83639, 1.471087], [4.134182, 3.930247, 1.471087], [-1.299578, 7.801833, 1.471087], [1.276508, 7.895689, 1.471087], [-1.417117, 11.685151, 1.471087], [2.949113, 3.988907, 0.0], [-0.114509, 7.743172, 0.0], [1.337189, 1.877133, 1.471087], [1.497415, 9.854947, 1.471087], [4.300404, 1.055887, 0.0], [-1.4658, 10.676192, 0.0], [-0.014102, 4.810153, 1.471087], [2.848706, 6.921927, 1.471087]]}, "structure_after_relaxing_A": {"symbols": ["O", "O", "O", "O", "O", "O", "O", "O", "O", "O", "O", "O", "Al", "Al", "Al", "Al", "Al", "Ga", "Ga", "Ga"], "cell": [[5.738, 0.0, 0.0], [-2.903396, 11.732079, 0.0], [0.0, 0.0, 2.928777]], "positions": [[0.155709, 1.867768, 0.0], [2.756322, 2.022642, -0.0], [0.03982, 5.887372, -0.0], [2.799504, 5.834455, -0.0], [0.122601, 9.695217, -0.0], [2.624987, 9.837858, -0.0], [4.255575, 0.064479, 1.464389], [1.565278, 3.779772, 1.464389], [4.099381, 3.931459, 1.464389], [-1.25951, 7.805276, 1.464389], [1.268175, 7.937104, 1.464389], [-1.405768, 11.74053, 1.464389], [2.926244, 3.960744, -0.0], [-0.074768, 7.751242, -0.0], [1.351337, 1.854862, 1.464389], [1.457916, 9.90127, 1.464389], [4.305082, 1.062605, 0.0], [-1.480855, 10.66052, 0.0], [-0.019144, 4.791338, 1.464389], [2.858152, 6.93428, 1.464389]]}}, {"material": "β-Ga₂O₃", "is_an_ordered_model_of_an_alloy": false, "strains_along_the_cell_vectors_in_the_plane_percent": [-1.22, -1.37], "principal_strains_in_the_plane_percent": [-1.43, -1.21], "strain_along_the_growth_percent": 0.84, "mean_bonds_A": {"Ga–O": 1.988, "Ga–O in tetrahedra": 1.836}, "electronic_permittivity_r2scan": 3.75, "share_of_exact_exchange": 0.267, "orbitals_of_the_edges_r2scan": {"valence": {"O 2p": 0.985, "Ga 3d": 0.013}, "conduction": {"O 2s": 0.324, "O 2p": 0.011, "Ga 4s": 0.658, "Ga 4p": 0.007}}, "gap_eV": {"r²SCAN": 3.161, "HSE06": 4.311, "dielectric-dependent hybrid": 5.204, "that hybrid with spin–orbit coupling": 5.204}, "structure_before_relaxing_A": {"symbols": ["O", "O", "O", "O", "O", "O", "O", "O", "O", "O", "O", "O", "Ga", "Ga", "Ga", "Ga", "Ga", "Ga", "Ga", "Ga"], "cell": [[5.738, 0.0, 0.0], [-2.903396, 11.732079, 0.0], [0.0, 0.0, 3.063247]], "positions": [[0.15212, 1.935793, 0.0], [2.728206, 2.02965, 0.0], [0.034582, 5.819111, 0.0], [2.800022, 5.912968, 0.0], [0.106397, 9.70243, 0.0], [2.682484, 9.796286, 0.0], [4.25172, 0.046928, 1.531623], [1.558095, 3.83639, 1.531623], [4.134182, 3.930247, 1.531623], [-1.299578, 7.801833, 1.531623], [1.276508, 7.895689, 1.531623], [-1.417117, 11.685151, 1.531623], [2.949113, 3.988907, 0.0], [-0.114509, 7.743172, 0.0], [1.337189, 1.877133, 1.531623], [1.497415, 9.854947, 1.531623], [4.300404, 1.055887, 0.0], [-1.4658, 10.676192, 0.0], [-0.014102, 4.810153, 1.531623], [2.848706, 6.921927, 1.531623]]}, "structure_after_relaxing_A": {"symbols": ["O", "O", "O", "O", "O", "O", "O", "O", "O", "O", "O", "O", "Ga", "Ga", "Ga", "Ga", "Ga", "Ga", "Ga", "Ga"], "cell": [[5.738, 0.0, 0.0], [-2.903396, 11.732079, 0.0], [0.0, 0.0, 3.06445]], "positions": [[0.144521, 1.948609, 0.0], [2.720323, 2.024743, 0.0], [0.021279, 5.822645, 0.0], [2.813325, 5.909434, 0.0], [0.114281, 9.707337, 0.0], [2.690083, 9.783471, 0.0], [4.265023, 0.043394, 1.532225], [1.565979, 3.841297, 1.532225], [4.141781, 3.917431, 1.532225], [-1.307177, 7.814649, 1.532225], [1.268624, 7.890783, 1.532225], [-1.430419, 11.688685, 1.532225], [2.953961, 3.995037, 0.0], [-0.119357, 7.737042, 0.0], [1.332341, 1.871003, 1.532225], [1.502263, 9.861077, 1.532225], [4.296075, 1.054039, 0.0], [-1.461471, 10.67804, 0.0], [-0.009773, 4.812001, 1.532225], [2.844377, 6.920079, 1.532225]]}}], "superlattice": {"thicknesses_A": {"β-Al₁.₂₅Ga₀.₇₅O₃": 10.3, "β-Ga₂O₃": 10.7}, "atoms_held": [2, 5, 9, 12, 16, 19, 22, 25, 29, 32, 36, 39, 44, 47, 50, 53, 58, 61, 64, 67, 71, 74, 78, 81, 85, 88, 93, 96, 100, 103, 107, 110, 113, 116, 121, 124, 127, 130, 135, 138], "structure_before_relaxing_A": {"symbols": ["O", "O", "O", "O", "O", "O", "O", "O", "O", "O", "O", "O", "O", "O", "O", "O", "O", "O", "O", "O", "O", "O", "O", "O", "O", "O", "O", "O", "O", "O", "O", "O", "O", "O", "O", "O", "O", "O", "O", "O", "O", "O", "Al", "Al", "Al", "Al", "Al", "Al", "Al", "Al", "Al", "Al", "Al", "Al", "Al", "Al", "Al", "Al", "Al", "Al", "Ga", "Ga", "Ga", "Ga", "Ga", "Ga", "Ga", "Ga", "Ga", "Ga", "O", "O", "O", "O", "O", "O", "O", "O", "O", "O", "O", "O", "O", "O", "O", "O", "O", "O", "O", "O", "O", "O", "O", "O", "O", "O", "O", "O", "O", "O", "O", "O", "O", "O", "O", "O", "O", "O", "O", "O", "O", "O", "Ga", "Ga", "Ga", "Ga", "Ga", "Ga", "Ga", "Ga", "Ga", "Ga", "Ga", "Ga", "Ga", "Ga", "Ga", "Ga", "Ga", "Ga", "Ga", "Ga", "Ga", "Ga", "Ga", "Ga", "Ga", "Ga", "Ga", "Ga"], "cell": [[5.738, 0.0, 0.0], [-2.903396, 11.732079, 0.0], [0.0, 0.0, 20.976294]], "positions": [[0.155709, 1.867768, -0.0], [0.155709, 1.867768, 2.928777], [0.155709, 1.867768, 5.857554], [0.155709, 1.867768, 8.786331], [2.756322, 2.022642, 2.928777], [2.756322, 2.022642, 5.857554], [2.756322, 2.022642, 8.786331], [0.03982, 5.887372, -0.0], [0.03982, 5.887372, 2.928777], [0.03982, 5.887372, 5.857554], [0.03982, 5.887372, 8.786331], [2.799504, 5.834455, 2.928777], [2.799504, 5.834455, 5.857554], [2.799504, 5.834455, 8.786331], [0.122601, 9.695217, -0.0], [0.122601, 9.695217, 2.928777], [0.122601, 9.695217, 5.857554], [0.122601, 9.695217, 8.786331], [2.624987, 9.837858, 2.928777], [2.624987, 9.837858, 5.857554], [2.624987, 9.837858, 8.786331], [4.255575, 0.064479, 1.464389], [4.255575, 0.064479, 4.393166], [4.255575, 0.064479, 7.321943], [1.565278, 3.779772, 1.464389], [1.565278, 3.779772, 4.393166], [1.565278, 3.779772, 7.321943], [1.565278, 3.779772, 10.25072], [4.099381, 3.931459, 1.464389], [4.099381, 3.931459, 4.393166], [4.099381, 3.931459, 7.321943], [-1.25951, 7.805276, 1.464389], [-1.25951, 7.805276, 4.393166], [-1.25951, 7.805276, 7.321943], [-1.25951, 7.805276, 10.25072], [1.268175, 7.937104, 1.464389], [1.268175, 7.937104, 4.393166], [1.268175, 7.937104, 7.321943], [1.497628, 0.008451, 1.464389], [1.497628, 0.008451, 4.393166], [1.497628, 0.008451, 7.321943], [1.497628, 0.008451, 10.25072], [2.926244, 3.960744, -0.0], [2.926244, 3.960744, 2.928777], [2.926244, 3.960744, 5.857554], [2.926244, 3.960744, 8.786331], [-0.074768, 7.751242, 2.928777], [-0.074768, 7.751242, 5.857554], [-0.074768, 7.751242, 8.786331], [1.351337, 1.854862, 1.464389], [1.351337, 1.854862, 4.393166], [1.351337, 1.854862, 7.321943], [1.457916, 9.90127, 1.464389], [1.457916, 9.90127, 4.393166], [1.457916, 9.90127, 7.321943], [1.457916, 9.90127, 10.25072], [4.305082, 1.062605, -0.0], [4.305082, 1.062605, 2.928777], [4.305082, 1.062605, 5.857554], [4.305082, 1.062605, 8.786331], [-1.480855, 10.66052, 2.928777], [-1.480855, 10.66052, 5.857554], [-1.480855, 10.66052, 8.786331], [-0.019144, 4.791338, 1.464389], [-0.019144, 4.791338, 4.393166], [-0.019144, 4.791338, 7.321943], [2.858152, 6.93428, 1.464389], [2.858152, 6.93428, 4.393166], [2.858152, 6.93428, 7.321943], [2.858152, 6.93428, 10.25072], [0.144521, 1.948609, 11.782945], [0.144521, 1.948609, 14.847394], [0.144521, 1.948609, 17.911844], [2.720323, 2.024743, 11.782945], [2.720323, 2.024743, 14.847394], [2.720323, 2.024743, 17.911844], [2.720323, 2.024743, 0.0], [0.021279, 5.822645, 11.782945], [0.021279, 5.822645, 14.847394], [0.021279, 5.822645, 17.911844], [2.813325, 5.909434, 11.782945], [2.813325, 5.909434, 14.847394], [2.813325, 5.909434, 17.911844], [2.813325, 5.909434, 0.0], [0.114281, 9.707337, 11.782945], [0.114281, 9.707337, 14.847394], [0.114281, 9.707337, 17.911844], [2.690083, 9.783471, 11.782945], [2.690083, 9.783471, 14.847394], [2.690083, 9.783471, 17.911844], [2.690083, 9.783471, 0.0], [4.265023, 0.043394, 10.25072], [4.265023, 0.043394, 13.31517], [4.265023, 0.043394, 16.37962], [4.265023, 0.043394, 19.444069], [1.565979, 3.841297, 13.31517], [1.565979, 3.841297, 16.37962], [1.565979, 3.841297, 19.444069], [4.141781, 3.917431, 10.25072], [4.141781, 3.917431, 13.31517], [4.141781, 3.917431, 16.37962], [4.141781, 3.917431, 19.444069], [-1.307177, 7.814649, 13.31517], [-1.307177, 7.814649, 16.37962], [-1.307177, 7.814649, 19.444069], [1.268624, 7.890783, 10.25072], [1.268624, 7.890783, 13.31517], [1.268624, 7.890783, 16.37962], [1.268624, 7.890783, 19.444069], [-1.430419, 11.688685, 13.31517], [-1.430419, 11.688685, 16.37962], [-1.430419, 11.688685, 19.444069], [2.953961, 3.995037, 11.782945], [2.953961, 3.995037, 14.847394], [2.953961, 3.995037, 17.911844], [-0.119357, 7.737042, 11.782945], [-0.119357, 7.737042, 14.847394], [-0.119357, 7.737042, 17.911844], [-0.119357, 7.737042, 0.0], [1.332341, 1.871003, 10.25072], [1.332341, 1.871003, 13.31517], [1.332341, 1.871003, 16.37962], [1.332341, 1.871003, 19.444069], [1.502263, 9.861077, 13.31517], [1.502263, 9.861077, 16.37962], [1.502263, 9.861077, 19.444069], [4.296075, 1.054039, 11.782945], [4.296075, 1.054039, 14.847394], [4.296075, 1.054039, 17.911844], [-1.461471, 10.67804, 11.782945], [-1.461471, 10.67804, 14.847394], [-1.461471, 10.67804, 17.911844], [-1.461471, 10.67804, 0.0], [-0.009773, 4.812001, 10.25072], [-0.009773, 4.812001, 13.31517], [-0.009773, 4.812001, 16.37962], [-0.009773, 4.812001, 19.444069], [2.844377, 6.920079, 13.31517], [2.844377, 6.920079, 16.37962], [2.844377, 6.920079, 19.444069]]}, "structure_after_relaxing_A": {"symbols": ["O", "O", "O", "O", "O", "O", "O", "O", "O", "O", "O", "O", "O", "O", "O", "O", "O", "O", "O", "O", "O", "O", "O", "O", "O", "O", "O", "O", "O", "O", "O", "O", "O", "O", "O", "O", "O", "O", "O", "O", "O", "O", "Al", "Al", "Al", "Al", "Al", "Al", "Al", "Al", "Al", "Al", "Al", "Al", "Al", "Al", "Al", "Al", "Al", "Al", "Ga", "Ga", "Ga", "Ga", "Ga", "Ga", "Ga", "Ga", "Ga", "Ga", "O", "O", "O", "O", "O", "O", "O", "O", "O", "O", "O", "O", "O", "O", "O", "O", "O", "O", "O", "O", "O", "O", "O", "O", "O", "O", "O", "O", "O", "O", "O", "O", "O", "O", "O", "O", "O", "O", "O", "O", "O", "O", "Ga", "Ga", "Ga", "Ga", "Ga", "Ga", "Ga", "Ga", "Ga", "Ga", "Ga", "Ga", "Ga", "Ga", "Ga", "Ga", "Ga", "Ga", "Ga", "Ga", "Ga", "Ga", "Ga", "Ga", "Ga", "Ga", "Ga", "Ga"], "cell": [[5.738, 0.0, 0.0], [-2.903396, 11.732079, 0.0], [0.0, 0.0, 20.976294]], "positions": [[0.135797, 1.878067, 0.024742], [0.158617, 1.867418, 2.926971], [0.155709, 1.867768, 5.857554], [0.123371, 1.869653, 8.738772], [2.758918, 2.022162, 2.925257], [2.756322, 2.022642, 5.857554], [2.772047, 2.02845, 8.753602], [0.030845, 5.829363, -0.04591], [0.036536, 5.876867, 2.916838], [0.03982, 5.887372, 5.857554], [0.040978, 5.89434, 8.802255], [2.792515, 5.827641, 2.928034], [2.799504, 5.834455, 5.857554], [2.805052, 5.840931, 8.803416], [0.122611, 9.724344, 0.016313], [0.122403, 9.699768, 2.930279], [0.122601, 9.695217, 5.857554], [0.121078, 9.687223, 8.788673], [2.626603, 9.853, 2.933505], [2.624987, 9.837858, 5.857554], [2.623, 9.82689, 8.788041], [4.258177, 0.064511, 1.457973], [4.255575, 0.064479, 4.393166], [4.248779, 0.051955, 7.311675], [1.56701, 3.781311, 1.455909], [1.565278, 3.779772, 4.393166], [1.566026, 3.783982, 7.319285], [1.570762, 3.83211, 10.225098], [4.087706, 3.939792, 1.45188], [4.099381, 3.931459, 4.393166], [4.099282, 3.946878, 7.319589], [-1.293436, 7.80251, 1.511477], [-1.25951, 7.805276, 4.393166], [-1.258966, 7.801764, 7.319447], [-1.280845, 7.808677, 10.225322], [1.279862, 7.938994, 1.501103], [1.268175, 7.937104, 4.393166], [1.268236, 7.932951, 7.319727], [1.500157, 0.016406, 1.440246], [1.497628, 0.008451, 4.393166], [1.49505, -0.00038, 7.337394], [1.484463, -0.041002, 10.304867], [2.925467, 3.96631, -0.022592], [2.92603, 3.962004, 2.9267], [2.926244, 3.960744, 5.857554], [2.928548, 3.970484, 8.781114], [-0.073288, 7.7468, 2.938189], [-0.074768, 7.751242, 5.857554], [-0.074299, 7.753854, 8.780564], [1.360222, 1.861145, 1.466824], [1.351337, 1.854862, 4.393166], [1.35633, 1.85215, 7.310049], [1.462015, 9.900985, 1.472024], [1.457916, 9.90127, 4.393166], [1.458243, 9.895858, 7.321017], [1.462967, 9.876406, 10.262514], [4.297451, 1.068688, -0.001236], [4.308792, 1.058546, 2.926906], [4.305082, 1.062605, 5.857554], [4.291572, 1.046256, 8.772261], [-1.477361, 10.669007, 2.91505], [-1.480855, 10.66052, 5.857554], [-1.483444, 10.645737, 8.805774], [-0.022928, 4.775398, 1.451729], [-0.019144, 4.791338, 4.393166], [-0.015761, 4.798147, 7.330925], [2.841151, 6.914685, 1.453745], [2.858152, 6.93428, 4.393166], [2.859692, 6.930836, 7.327744], [2.847965, 6.937741, 10.272713], [0.128902, 1.948258, 11.789951], [0.144521, 1.948609, 14.847394], [0.141028, 1.955882, 17.916985], [2.720122, 2.02487, 11.79311], [2.720323, 2.024743, 14.847394], [2.71893, 2.024466, 17.911515], [2.7708, 2.033495, 0.010077], [0.028528, 5.826755, 11.801157], [0.021279, 5.822645, 14.847394], [0.016443, 5.814195, 17.913674], [2.813732, 5.913927, 11.796222], [2.813325, 5.909434, 14.847394], [2.806166, 5.896387, 17.902378], [2.805615, 5.842777, -0.042205], [0.125143, 9.716887, 11.737777], [0.114281, 9.707337, 14.847394], [0.118129, 9.711027, 17.915749], [2.64623, 9.806811, 11.729552], [2.690083, 9.783471, 14.847394], [2.679966, 9.801234, 17.917965], [2.658933, 9.813157, 0.02835], [4.256328, 0.0266, 10.222392], [4.258048, 0.038437, 13.314764], [4.265023, 0.043394, 16.37962], [4.267637, 0.092052, 19.497767], [1.568086, 3.839029, 13.314062], [1.565979, 3.841297, 16.37962], [1.572421, 3.824908, 19.495762], [4.124393, 3.925232, 10.233025], [4.142458, 3.92125, 13.318267], [4.141781, 3.917431, 16.37962], [4.110622, 3.918073, 19.485906], [-1.308437, 7.835664, 13.307622], [-1.307177, 7.814649, 16.37962], [-1.321632, 7.82575, 19.436219], [1.277195, 7.940211, 10.235542], [1.270234, 7.89944, 13.310595], [1.268624, 7.890783, 16.37962], [1.273448, 7.901331, 19.437125], [-1.437742, 11.680033, 13.318851], [-1.430419, 11.688685, 16.37962], [-1.421073, 11.686026, 19.415841], [2.962584, 3.992564, 11.782396], [2.953961, 3.995037, 14.847394], [2.961744, 3.982548, 17.920332], [-0.113519, 7.741765, 11.773272], [-0.119357, 7.737042, 14.847394], [-0.115621, 7.735844, 17.916981], [-0.112149, 7.740815, -0.020181], [1.323025, 1.861102, 10.260945], [1.330039, 1.867792, 13.31133], [1.332341, 1.871003, 16.37962], [1.322906, 1.861213, 19.461533], [1.50563, 9.862491, 13.304872], [1.502263, 9.861077, 16.37962], [1.500321, 9.889115, 19.453191], [4.287041, 1.029706, 11.766221], [4.296075, 1.054039, 14.847394], [4.295477, 1.047442, 17.925228], [-1.477905, 10.652757, 11.801609], [-1.461471, 10.67804, 14.847394], [-1.460407, 10.670145, 17.897569], [-1.474732, 10.677205, -0.035953], [-0.01532, 4.80981, 10.277031], [-0.005924, 4.805651, 13.322619], [-0.009773, 4.812001, 16.37962], [-0.021313, 4.783591, 19.432637], [2.847913, 6.924874, 13.321434], [2.844377, 6.920079, 16.37962], [2.83873, 6.900165, 19.436693]]}}, "run_times": ["r²SCAN relaxation of a strained layer in the DFT code (20 atoms): 21 s on 16 vCPUs (AMD EPYC).", "r²SCAN bands and permittivity of a strained layer in the DFT code (20 atoms): 67 s on 16 vCPUs (AMD EPYC).", "r²SCAN, HSE06, dielectric-dependent hybrid and spin–orbit levels of a strained layer in the DFT code (20 atoms): 53 s on 16 vCPUs (AMD EPYC).", "r²SCAN relaxation of a strained layer in the DFT code (20 atoms): 20 s on 16 vCPUs (AMD EPYC).", "r²SCAN bands and permittivity of a strained layer in the DFT code (20 atoms): 316 s on 16 vCPUs (AMD EPYC).", "r²SCAN, HSE06, dielectric-dependent hybrid and spin–orbit levels of a strained layer in the DFT code (20 atoms): 64 s on 16 vCPUs (AMD EPYC).", "r²SCAN relaxation of the superlattice (140 atoms): 86 s on 16 vCPUs (AMD EPYC)."]}